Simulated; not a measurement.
{"material": "amorphous Ta₇₁Ge₅Te₂₄ oxide", "family": "optical oxide films and glasses", "design": {"base": "Ta", "second": "Te", "second_percent": 24, "third": "Ge", "third_percent": 5, "fourth": null, "fourth_percent": 0}, "nominal_atomic_percent": {"Ge": 1.49, "O": 70.19, "Ta": 21.16, "Te": 7.15}, "method": "One cell of this glass, which learned potentials quenched from the melt and DFT then relaxed. One cell's values scatter about the glass's. Springs kept the hot anions from pairing. So fast a quench leaves more disorder than a real glass has, and the composition may really crystallise or unmix. VASP then calculated the cells in r²SCAN+rVV10 at one k-point, without spin. A cell counts as relaxed if no force is over 0.15 eV/Å. A learned potential proposes how the ions follow a strain or a field, and directions in which it slides are pinned. That can leave one cell's modulus a fifth too high. The moduli are Voigt's averages, an upper bound. Neighbours are counted within 1.32 times the cation's usual distance to its three nearest anions, and their means are over the cations. The mean bond length averages each kind of bond's median. The formation energy is from the elements' crystals and molecules, whose runs had their own cutoff and k-meshes, with no correction. The electrons' responses are plain r²SCAN's. The spectrum is of independent electrons on a finer mesh, with the empty bands raised by HSE06's shift. Tauc's line is fitted where α is 30,000 to 200,000 per cm, and no gap is given where it ends well below the cells' lowest transitions. The index is at 633 nm, from ε∞ in a finite field, with that spectrum's dispersion.", "check_against_measurements": {"summary": "Against measurements on dense films and bulk glasses of oxides and oxynitrides, this method's mean error, and its root-mean-square error in a change, were: density 1% low and 5% (45 cases); Young's modulus 18% low and 21% (29 cases); index 1% high and 3% (34 cases); dielectric constant κ 3% low and 37% (76 cases); Tauc gap 13% low and 23% (31 cases, and 1 with no value). Over amorphous materials of all sorts, they were 1% high and 2% for 50 bond lengths, and 1% high and 13% for 53 coordination numbers. No formation energy or thermal conductivity was compared.", "properties": {"density": {"bar": "met", "least_change_taken_as_resolved": "12%"}, "Young's modulus": {"bar": "missed, with an error in a change of 21% (23% among films), against a bar of 11% and 64% for predicting no change", "least_change_taken_as_resolved": "26%"}, "refractive index": {"bar": "missed, with an error in a change of 4.1% among films, against a bar of 3.5% and 19% for predicting no change", "least_change_taken_as_resolved": "7%"}, "dielectric constant κ": {"bar": "missed, with an error in a change of 37% (45% among films), against a bar of 15% and 90% for predicting no change", "least_change_taken_as_resolved": "57%"}, "Tauc gap": {"bar": "missed, with an error in a change of 23%, against a bar of 9% and 39% for predicting no change", "least_change_taken_as_resolved": "26%"}, "mean bond length": {"bar": "missed, with an error in a change of 2.7% among films, against a bar of 2% and 22% for predicting no change", "least_change_taken_as_resolved": "4%"}, "mean coordination number": {"bar": "missed, with an error in a change of 13% (15% among films), against a bar of 10% and 69% for predicting no change", "least_change_taken_as_resolved": "17%"}}}, "atoms_in_the_cell": {"Ge": 2, "O": 68, "Ta": 20, "Te": 7}, "density_g_per_cm3": 6.473, "youngs_modulus_gpa": 77.13, "mean_coordination": 5.276, "mean_bond_length_angstrom": 1.955, "formation_energy_ev_per_atom": -2.518, "static_dielectric_constant": 18.845, "refractive_index": 2.043, "tauc_gap_ev": 4.394, "bulk_modulus_gpa": 50.497, "shear_modulus_gpa": 30.965, "electronic_dielectric_constant": 3.991, "hse06_gap_between_levels_at_gamma_ev": 4.311, "failures": [], "structure_from_the_learned_potential": {"cubic_cell_side_angstrom": 11.39, "positions_angstrom": {"Ge": [[2.496, 10.287, 8.352], [10.222, 2.436, 7.311]], "O": [[3.103, 10.814, 1.449], [5.239, 1.552, 7.771], [3.95, 5.973, 0.161], [2.975, 2.04, 0.06], [9.263, 2.214, 8.821], [6.658, 9.004, 8.568], [8.052, 10.021, 0.848], [9.856, 3.541, 0.968], [1.431, 3.609, 1.513], [6.97, 7.309, 3.645], [5.01, 4.562, 9.367], [9.378, 0.955, 0.029], [5.883, 7.019, 10.268], [3.32, 6.862, 9.162], [1.493, 5.39, 10.215], [7.382, 1.393, 1.424], [3.026, 7.968, 1.47], [6.759, 1.536, 10.015], [9.435, 3.19, 5.998], [8.066, 0.602, 3.903], [2.6, 11.251, 9.835], [9.479, 7.614, 9.776], [2.281, 4.95, 7.511], [9.238, 9.095, 3.141], [4.829, 3.606, 0.414], [7.798, 9.656, 6.009], [5.886, 8.46, 1.49], [5.081, 3.001, 2.805], [4.898, 4.141, 6.681], [8.38, 10.932, 9.656], [7.861, 3.143, 3.056], [0.415, 1.619, 10.22], [2.804, 2.32, 7.297], [3.369, 4.961, 2.617], [0.059, 6.861, 8.083], [3.143, 3.369, 5.007], [11.01, 10.391, 9.932], [5.136, 6.901, 7.476], [5.241, 0.359, 2.918], [0.569, 4.796, 5.458], [1.964, 11.185, 6.95], [5.625, 10.743, 0.096], [8.733, 5.584, 3.132], [4.463, 6.929, 3.736], [10.138, 4.973, 9.45], [10.349, 10.721, 5.169], [6.109, 2.139, 5.182], [1.459, 6.184, 1.305], [11.298, 5.853, 3.292], [8.368, 7.215, 0.823], [1.598, 10.968, 4.226], [3.812, 8.7, 10.721], [7.646, 0.524, 7.383], [3.876, 0.66, 5.161], [7.551, 4.971, 10.607], [10.799, 0.756, 7.48], [2.848, 1.71, 2.729], [9.736, 9.364, 7.883], [6.825, 9.686, 3.548], [0.242, 3.433, 7.783], [10.558, 5.861, 0.462], [4.107, 9.497, 3.284], [0.872, 8.061, 10.599], [6.361, 5.513, 1.585], [0.653, 1.97, 5.447], [1.273, 9.08, 8.158], [4.061, 9.606, 8.164], [10.593, 3.494, 3.365]], "Ta": [[4.39, 2.214, 6.18], [11.357, 4.736, 1.75], [8.02, 10.056, 7.905], [3.435, 3.255, 1.681], [1.736, 3.458, 6.178], [0.453, 5.19, 8.713], [4.178, 5.316, 7.921], [0.591, 0.146, 5.75], [4.963, 8.078, 9.023], [6.364, 1.771, 3.367], [3.337, 0.051, 3.423], [9.099, 6.068, 10.735], [7.788, 8.537, 1.944], [8.604, 10.316, 4.446], [10.205, 0.702, 9.778], [2.441, 6.969, 11.047], [7.347, 0.182, 11.315], [11.113, 8.572, 9.144], [4.402, 9.475, 0.98], [5.674, 5.191, 11.164]], "Te": [[2.607, 6.68, 2.91], [10.192, 4.897, 4.677], [5.446, 8.504, 4.342], [6.898, 5.321, 3.356], [1.748, 0.662, 11.337], [7.007, 2.115, 8.243], [9.285, 2.197, 2.147]]}}, "structure_relaxed_by_dft": {"cubic_cell_side_angstrom": 11.38, "positions_angstrom": {"Ge": [[2.47, 10.317, 8.379], [10.179, 2.461, 7.327]], "O": [[3.074, 10.801, 1.458], [5.223, 1.565, 7.767], [3.965, 5.974, 0.15], [2.988, 1.978, 0.098], [9.229, 2.25, 8.844], [6.635, 9.057, 8.601], [8.032, 10.011, 0.847], [9.854, 3.522, 0.941], [1.428, 3.567, 1.483], [6.984, 7.264, 3.625], [5.019, 4.548, 9.345], [9.334, 1.003, 0.035], [5.891, 7.008, 10.255], [3.322, 6.845, 9.151], [1.471, 5.386, 10.208], [7.368, 1.38, 1.407], [3.021, 7.946, 1.469], [6.713, 1.541, 10.001], [9.411, 3.224, 6.002], [8.039, 0.577, 3.891], [2.564, 11.197, 9.916], [9.506, 7.596, 9.775], [2.28, 4.957, 7.49], [9.228, 9.065, 3.141], [4.821, 3.596, 0.396], [7.757, 9.64, 6.015], [5.883, 8.444, 1.484], [5.083, 2.986, 2.789], [4.903, 4.162, 6.65], [8.386, 10.942, 9.664], [7.884, 3.112, 3.0], [0.424, 1.624, 10.259], [2.806, 2.369, 7.307], [3.354, 4.945, 2.609], [0.074, 6.885, 8.068], [3.121, 3.343, 4.982], [11.003, 10.401, 9.924], [5.147, 6.913, 7.469], [5.246, 0.359, 2.93], [0.528, 4.838, 5.551], [1.974, 11.301, 7.017], [5.607, 10.715, 0.084], [8.759, 5.563, 3.043], [4.488, 6.924, 3.643], [10.135, 4.974, 9.39], [10.306, 10.716, 5.205], [6.114, 2.17, 5.188], [1.476, 6.166, 1.306], [11.337, 5.847, 3.301], [8.359, 7.195, 0.78], [1.607, 10.952, 4.287], [3.814, 8.681, 10.708], [7.631, 0.567, 7.392], [3.9, 0.651, 5.185], [7.551, 4.935, 10.572], [10.753, 0.759, 7.544], [2.853, 1.695, 2.754], [9.711, 9.369, 7.884], [6.804, 9.647, 3.543], [0.255, 3.398, 7.797], [10.573, 5.845, 0.458], [4.116, 9.478, 3.287], [0.919, 8.106, 10.567], [6.376, 5.484, 1.577], [0.628, 1.951, 5.468], [1.227, 9.137, 8.071], [4.027, 9.604, 8.175], [10.604, 3.516, 3.367]], "Ta": [[4.386, 2.248, 6.161], [11.355, 4.698, 1.752], [8.002, 10.086, 7.894], [3.442, 3.233, 1.672], [1.708, 3.443, 6.17], [0.484, 5.197, 8.665], [4.18, 5.33, 7.911], [0.576, 0.125, 5.793], [4.961, 8.086, 9.026], [6.385, 1.773, 3.375], [3.348, 0.039, 3.454], [9.118, 6.021, 10.707], [7.79, 8.501, 1.928], [8.584, 10.287, 4.446], [10.221, 0.728, 9.753], [2.437, 6.959, 11.035], [7.324, 0.163, 11.27], [11.104, 8.577, 9.131], [4.387, 9.459, 0.988], [5.684, 5.181, 11.142]], "Te": [[2.609, 6.66, 2.904], [10.203, 4.91, 4.644], [5.45, 8.455, 4.321], [6.946, 5.288, 3.326], [1.726, 0.639, 0.021], [6.965, 2.149, 8.248], [9.251, 2.114, 2.023]]}}, "run_times": ["melt and quench on the learned potential PET-MAD-S 1.6 (with VASP's single points, to correct its pressure), 6 runs (97 to 104 atoms): 4,640 to 14,236 s each on 4 vCPUs (Intel Xeon).", "r²SCAN+rVV10 relaxation in VASP, 6 runs (97 to 104 atoms): 920 to 3,133 s each on 16 vCPUs (AMD EPYC, Intel Xeon).", "r²SCAN response to a field in VASP, 4 runs (97 to 101 atoms): 2,239 to 4,932 s each on 16 vCPUs (AMD EPYC).", "r²SCAN+rVV10 force constants in VASP, 4 runs (97 to 101 atoms): 1,200 to 1,359 s each on 16 vCPUs (AMD EPYC, Intel Xeon).", "r²SCAN+rVV10 elastic constants in VASP, 6 runs (97 to 104 atoms): 1,432 to 3,602 s each on 16 vCPUs (AMD EPYC, Intel Xeon).", "HSE06 levels in VASP, 4 runs (97 to 101 atoms): 264 to 399 s each on 16 vCPUs (AMD EPYC).", "r²SCAN optical spectrum in VASP, 4 runs (97 to 101 atoms): 607 to 1,563 s each on 16 vCPUs (AMD EPYC).", "r²SCAN response to a field in VASP (again, by damped steps, as the Born charges had missed their sum rule), 2 runs (97 to 101 atoms): 4,685 to 6,623 s each on 16 vCPUs (AMD EPYC)."]}